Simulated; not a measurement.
{"formula": "MgZr4InN2", "space_group": "P-6m2", "property": "Bader charges", "method": {"name": "r²SCAN, with Bader's analysis of the density", "program": "our DFT code", "known_error": "In our tests on over 100 crystals, our DFT code's and VASP's mean charges of an element differed by 0.01 e in the median, and by about 0.3 e at most, in perchlorates, where our DFT code's match a calculation with all the electrons."}, "notes": ["Sites are numbered by element in the order of the structure's list, and are given only where an element's atoms differ by 0.05 e or more.", "A Bader charge is not an oxidation state: in a salt it's usually smaller, and in an alloy it also counts how the atoms share the space.", "Our own script averages the atoms' charges, and gives any maximum of the density on a bond between two like atoms of a non-metal or metalloid to those atoms.", "Electrons between the atoms, as in an electride, count as an atom's unless the density has a maximum there."], "caution": "Some of these results are doubtful; see the notes after them.", "values": {"mean_charges_e": {"Mg": 1.14, "Zr": 1.09, "In": -0.96, "N": null}, "charges_of_unlike_sites_e": {"Zr1": 1.47, "Zr2": 0.71}, "mean_basin_volumes_Å3": {"Mg": 10.7, "Zr": 18.6, "In": 27.6, "N": 12.6}, "electrons_outside_the_atoms_per_formula_unit": null}, "structure": {"cell": {"a": 3.3, "c": 15.104}, "sites": [["Mg", "1a", 0, 0, 0], ["Zr", "2g", 0, 0, 0.336], ["Zr", "2h", "1/3", "2/3", 0.1733], ["In", "1d", "1/3", "2/3", 0.5], ["N", "2i", "2/3", "1/3", 0.2539]], "relaxed_in": "r²SCAN", "starting_structure": "a calculated one from the Open Quantum Materials Database"}, "ground_state": {"method": "r²SCAN", "program": "our DFT code", "energy_above_hull_meV_per_atom": 49, "magnetic_order": "none"}, "notes_on_the_results": {"notes": ["The density has maxima away from the nuclei, whose 0.54 electrons per formula unit belong to no atom.", "Some are so faint that a small change of the density could remove them. N has −2.00 e with them and about −2.11 without, so its charge is not settled.", "The basins leave out 3% of the cell, where the density is under 0.001 electrons per bohr³ or belongs to no atom."]}, "run_times": {"this_property": ["Our DFT code, r²SCAN single point with Bader charges (8 atoms, 900 k-points): 33 s on 4 vCPUs (AMD EPYC)."]}}